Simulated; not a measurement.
{"formula": "Sr3C3Te", "space_group": "P-6m2", "property": "dielectric response", "method": {"name": "r²SCAN perturbation theory, at 0 K", "program": "dft", "known_error": "In our tests against measurements, in r²SCAN, electronic permittivities of main-group and closed-shell compounds were typically 4% too high (65 crystals), and static ones under 20 were 4% off (85, mostly measured at room temperature)."}, "notes": ["In our tests on crystals that have gaps under 1.5 eV and no Pb or Bi, the electronic permittivity was up to 40% off.", "The indices and the reflectance, at normal incidence, hold well below the gap and above the vibrations, and the polarisability is by Clausius and Mossotti's relation. A single permittivity is a mean over directions, and the single index and the reflectance follow from the mean electronic permittivity. The principal indices are listed lowest first, and the birefringence is their spread.", "Tensors have x along a and y in the plane of a and b, and a Born tensor is that of the atom at its site's listed position, with a row for each direction of the field. An element's sites are numbered in the structure's order.", "The listed frequencies are harmonic, at Γ and transverse, with each degenerate set given once. Stability away from Γ wasn't calculated.", "The static permittivity is for a cell that keeps its shape, so it leaves out any part from a piezoelectric strain.", "The values leave out spin–orbit coupling.", "The remaining notes are on the crystal's structure and ground state.", "The gap in r²SCAN is typically 20 to 30% too narrow, by our tests.", "With spin–orbit coupling a gap in r²SCAN is usually too narrow, so it needn't be nearer the real one than the gap without."], "caution": "Some of these results are doubtful; see the notes after them.", "structure": {"cell": {"a": 4.425, "c": 10.023}, "sites": [["Sr", "1a", 0, 0, 0], ["Sr", "2h", "1/3", "2/3", 0.2923], ["C", "1e", "2/3", "1/3", 0], ["C", "2i", "2/3", "1/3", 0.1332], ["Te", "1b", 0, 0, 0.5]], "relaxed_in": "r²SCAN", "starting_structure": "a calculated one from the Open Quantum Materials Database"}, "values": {"static_permittivity": 15.5, "electronic_permittivity": 5.4, "ionic_permittivity": 10.1, "refractive_index": 2.32, "principal_refractive_indices": [2.184, 2.184, 2.581], "birefringence": 0.396, "reflectance_below_the_gap": 0.159, "electronic_polarisability_Å3_per_formula_unit": 24.1, "static_permittivity_tensor": [[13.1, 0, 0], [0, 13.1, 0], [0, 0, 20.4]], "electronic_permittivity_tensor": [[4.77, 0, 0], [0, 4.77, 0], [0, 0, 6.66]], "born_charges_e": [{"site": "Sr1", "mean": 1.85, "tensor": [[2.18, 0, 0], [0, 2.18, 0], [0, 0, 1.19]]}, {"site": "Sr2", "mean": 2.54, "tensor": [[2.32, 0, 0], [0, 2.32, 0], [0, 0, 2.97]]}, {"site": "C1", "mean": 0.55, "tensor": [[-1.21, 0, 0], [0, -1.21, 0], [0, 0, 4.07]]}, {"site": "C2", "mean": -2.51, "tensor": [[-1.73, 0, 0], [0, -1.73, 0], [0, 0, -4.07]]}, {"site": "Te", "mean": -2.46, "tensor": [[-2.16, 0, 0], [0, -2.16, 0], [0, 0, -3.07]]}], "infrared_active_frequencies_cm-1": [73, 77, 107, 142, 170, 276, 689, 1680], "permittivity_that_each_adds": [1.0, 2.06, 2.92, 1.41, 0.99, 1.6, 0.0, 0.13], "other_optical_frequencies_cm-1": [76, 150, 163, 1122], "highest_polar_longitudinal_frequency_cm-1": 1728}, "ground_state": {"method": "r²SCAN", "program": "dft", "energy_above_hull_meV_per_atom": 87, "magnetic_order": "none"}, "notes_on_the_results": {"notes": ["The k-mesh may be coarse for the vibrations. It wasn't refined further, since a small error in their forces would change the static permittivity by under 4%.", "Of the 10.1 that the ions add to the mean permittivity, 2.92 comes from the vibration at 107 cm⁻¹ (kinetic energy 52% Sr and 47% Te), 2.06 from that at 77 cm⁻¹ (66% Sr and 29% Te) and 1.60 from that at 276 cm⁻¹ (75% C and 25% Sr). The lowest vibration that adds 0.1 or more is at 73 cm⁻¹ (60% Sr, 23% Te and 17% C), and adds 1.00. The polar vibrations' mean frequency, weighted by what each adds and taken over inverse squares, is 105 cm⁻¹.", "The lowest optical vibration's kinetic energy is 60% Sr, 23% Te and 17% C, and the highest one's 100% C."]}, "run_times": {"this_property": ["r²SCAN DFPT Γ-point phonons, permittivity and Born charges with their ground state (7 atoms, 108 k-points, further k-points of its own for the field's response): 22 s on 16 vCPUs (Intel Xeon)."]}}